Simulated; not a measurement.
{"fragment": "RuF4", "formula": "RuF4", "face": "RuAl(100)", "about": "Part of a network of reactions for the thermal atomic layer deposition of RuAl on itself. The slab was cut from the crystal at rev-vdW-DF2's lattice (a = 2.993 Å), and is 8.8 Å thick, with its lowest 57% of atoms held and Al outermost. In rev-vdW-DF2 it had the lowest surface energy of 8 endings of 5 low-index faces that aren't polar, each in its smallest cell, at chemical potentials midway between those of the film's equilibria with its two neighbouring solids. In rev-vdW-DF2's tests of this slab with Cl, CO and an adatom, a finer k-mesh than the energies' moved an energy of adsorption by up to 0.02 eV (0.9%), a wider cell (where the site was the same) by 0.02 eV (0.9%), and more held layers by 0.02 eV (1.2%), where the percentages are of those energies' mean size.", "method": "Plane-wave PAW DFT. rev-vdW-DF2 made the structures and vibrations, from starts that learned potentials proposed, and r²SCAN+rVV10, optB88-vdW and RPBE are single points on those structures. optB88-vdW is close kin to rev-vdW-DF2, so their agreement shows little, and RPBE has no dispersion, so it binds large fragments too weakly. A star marks what is adsorbed. Each fragment is alone in its cell on a clean face, where a film that grows is crowded and rough. Energies are electronic, with no zero-point energy unless they say so. The slab is Al48Ru36, with its lowest 48 atoms held, in a cell of 1.07 nm² by 25 Å, with a dipole correction. Its k-mesh is 2×2 shifted for structures and 3×3 for energies, which are extrapolated from a Gaussian smearing of 0.2 eV. Each energy had a search for lower electronic states. rev-vdW-DF2's also tested for a magnet, and the other methods have spin only where it found one. Free molecules and solids were relaxed in rev-vdW-DF2 too, in cells and meshes of their own, and each method has one cutoff for them and the slab. Atoms count as bonded within 1.22 times the sum of their covalent radii plus 0.1 Å, and hollows of different stacking aren't told apart. Wavenumbers are with the slab held still, so by the reduced mass the stretch of a bond to one of its atoms is too low, by up to about half where that atom is much the lighter.", "search": "The learned potential PET-MAD relaxed 112 starts, which were made by docking it at random sites. It then tried 96 changes to the lowest. Another learned potential relaxed 144 more starts. DFT relaxed 2 of the proposed structures.", "known_errors": ["Against 9 binding energies of H, O and small molecules on Ru, Rh and Ir, derived from measurements, the mean absolute error was 0.33 eV (29% of the mean size) in rev-vdW-DF2, 0.49 (43%) in r²SCAN+rVV10, 0.33 (29%) in optB88-vdW and 0.29 (25%) in RPBE. In rev-vdW-DF2, all of them were too strong. RPBE's error is mostly that of NH₃ and two alkanes, which it binds too weakly or not at all. In rev-vdW-DF2, 7 differences between them of over 0.2 eV (0.61 on average) were 25% off, and 100% had the right sign. So rev-vdW-DF2 missed our pass mark (0.2 eV and 25%, with differences under 50% off and 85% right in sign). Trends between faces are barely tested. No measured case had a halogen, a precursor or a large ligand, or was on Mo or a compound.", "In all 26 whole reactions that were checked against tabulated enthalpies (of metal halides, carbonyls and RuO₄), all four methods put the way from the gaseous precursor to the film too far uphill, by a mean 1.6 to 1.9 eV a molecule (47% to 57% of the mean size). Their spread doesn't show this error, and how it's shared among the steps is unknown.", "A random 75 early fragments were searched again, about three times as hard and from another seed. In rev-vdW-DF2 that found a state over 0.1 eV lower (3% of a mean formation energy) in 6 of them, by at most 0.8 eV. The larger ones among them had had about 50 to 65 starts on PET-MAD, where later ones have 112."], "first_starts_that_became_something_else_on_PET-MAD": {"RuF3* + F*": 5, "Ru* + 4 F*": 3, "RuF* + 3 F*": 1}, "adsorption_energy_eV": {"reaction": "RuF4(g) → RuF4*", "unpaired_electrons_in_the_gas": 4, "rev-vdW-DF2": -8.38, "r²SCAN+rVV10": -8.49, "optB88-vdW": -8.62, "RPBE": -7.14, "range": "1.48 eV, 18% of their mean size (0.24 eV without RPBE)", "signs": "agree"}, "formation_energy_eV": {"reaction": "Ru(solid) + 4 HF(g) → RuF4* + 2 H2(g)", "rev-vdW-DF2": -4.31, "r²SCAN+rVV10": -4.92, "optB88-vdW": -4.9, "RPBE": -3.57, "range": "1.35 eV, 31% of their mean size (0.61 eV without RPBE)", "signs": "agree"}, "desorption": {"about": "Whole, by detailed balance with an ideal gas, assuming that every collision sticks with no barrier, on 15 sites a nm². It may react sooner. The adsorbate's atoms vibrate harmonically on a rigid slab, with imaginary modes and those under 50 cm⁻¹ raised to that, which understates the entropy of what is loosely bound.", "°C": [200, 300, 400], "rev-vdW-DF2_zero_point_change_on_adsorbing_eV": 0.04, "free_energy_of_adsorption_at_10_Pa_eV": {"rev-vdW-DF2": [-6.88, -6.58, -6.28], "r²SCAN+rVV10": [-6.99, -6.68, -6.39], "optB88-vdW": [-7.11, -6.81, -6.51], "RPBE": [-5.63, -5.33, -5.03]}, "log10_rate_constant_per_s": {"rev-vdW-DF2": [-69.5, -54.1, -43.3], "r²SCAN+rVV10": [-70.6, -55.0, -44.1], "optB88-vdW": [-72.0, -56.2, -45.1], "RPBE": [-56.2, -43.1, -34.0], "range": [15.8, 13.1, 11.1], "range_without_RPBE": [2.5, 2.1, 1.8]}}, "in_rev-vdW-DF2": {"bonded": "Ru to 4 Al and 1 Ru; F to 1 Al (×4)", "bonds_to_the_slab_Å": {"Ru1–Al(s)": [2.73, 2.73, 2.73, 2.73], "Ru1–Ru(s)": [3.03], "F2–Al(s)": [1.79], "F3–Al(s)": [1.79], "F4–Al(s)": [1.79], "F5–Al(s)": [1.79]}, "own_bonds_Å": {"Ru1–F2": 2.11, "Ru1–F3": 2.11, "Ru1–F4": 2.11, "Ru1–F5": 2.11}, "bader_charge_e": -2.86, "bader_charges_e": {"Ru1": 0.45, "F2": -0.83, "F3": -0.83, "F4": -0.83, "F5": -0.83}, "work_function_eV": {"clean": 3.36, "with_it": 4.27}, "d_band_centre_of_the_bonded_atoms_when_clean_eV": -1.24, "largest_move_of_a_slab_atom_Å": 0.16, "wavenumbers_cm-1": "66 67 106 132 181 189 189 362 367 368 369 445 446 449 457", "structure_Å": "Ru1 0.00 0.00 1.84; F2 2.07 0.41 1.94; F3 0.41 -2.07 1.94; F4 -2.07 -0.41 1.94; F5 -0.41 2.06 1.94; Ru(s) 0.00 0.00 -1.19; Al(s) -2.11 -0.42 0.15; Al(s) 0.42 -2.11 0.15; Al(s) 2.11 0.42 0.15; Al(s) -0.42 2.11 0.15"}, "run_times": ["a search for a fragment's poses with the learned potential PET-MAD (89 atoms): 409 s on 16 vCPUs (AMD EPYC).", "relaxations with a learned potential, and not DFT (89 atoms): 24 s on one shared H100.", "rev-vdW-DF2 relaxation of a slab, 3 runs (84 to 89 atoms): 28 to 161 s each on 16 vCPUs (AMD EPYC, Intel Xeon).", "rev-vdW-DF2 single point on a slab, with a search for lower electronic states, 3 runs (84 to 89 atoms): 19 to 477 s each on 16 vCPUs (AMD EPYC).", "r²SCAN+rVV10 single point on a slab, with a search for lower electronic states, 2 runs (84 to 89 atoms): 89 to 95 s each on 16 vCPUs (AMD EPYC).", "optB88-vdW single point on a slab, with a search for lower electronic states, 2 runs (84 to 89 atoms): 42 to 220 s each on 16 vCPUs (AMD EPYC, Intel Xeon).", "RPBE single point on a slab, with a search for lower electronic states, 2 runs (84 to 89 atoms): 21 to 53 s each on 16 vCPUs (AMD EPYC, Intel Xeon).", "rev-vdW-DF2 force constants of an adsorbate by finite differences in the DFT code (89 atoms): 331 s on 16 vCPUs (AMD EPYC)."]}